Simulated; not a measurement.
{"formula": "CoAsS", "space_group": "Pmn2_1", "property": "effective masses", "method": {"name": "HSE06 with spin–orbit coupling and without phonons, as the bare bands' conductivity masses, averaged over each edge's carriers at 300 K", "program": "dft"}, "notes": ["Coordinates of k are in the reciprocal axes of the conventional cell."], "caution": "Some of these results are doubtful; see the notes after them.", "values": {"electron_mass_mₑ": 0.81, "electron_mass_in_the_lightest_direction_mₑ": 0.7, "electron_mass_in_the_heaviest_direction_mₑ": 0.96, "electron_density_of_states_mass_mₑ": 0.85, "effective_density_of_conduction_states_at_300_K_per_cm3": 2e+19, "hole_mass_mₑ": 0.4, "hole_mass_in_the_lightest_direction_mₑ": 0.26, "hole_mass_in_the_heaviest_direction_mₑ": 0.7, "hole_density_of_states_mass_mₑ": 0.5, "effective_density_of_valence_states_at_300_K_per_cm3": 9e+18}, "structure": {"cell": {"a": 3.467, "b": 4.585, "c": 5.546}, "sites": [["Co", "2a", 0, 0.2388, 0], ["As", "2a", 0, 0.4585, 0.3758], ["S", "2a", 0, 0.0512, 0.6258]], "relaxed_in": "r²SCAN", "starting_structure": "a measured one from the Crystallography Open Database"}, "ground_state": {"method": "r²SCAN", "program": "dft", "energy_above_hull_meV_per_atom": 0, "magnetic_order": "none"}, "notes_on_the_results": {"notes": ["Electrons at 300 K, from the DFT code's levels in HSE06, with spin–orbit coupling. The sums are on a k-mesh of 6,720 points, which is filled where there are carriers. HSE06's levels were found at 22 distinct points, and give a gap of 0.78 eV. The electrons lie in one valley at the zone-boundary point k = (0.5, 0, 0.5). Another minimum is 0.23 eV further from the gap, in two valleys near k = (0.23, 0.5, 0).", "Over all their valleys, the conductivity mass is 0.70 mₑ along b, 0.80 along c and 0.96 along a, with a harmonic mean of 0.81. The density-of-states mass is 0.85 mₑ, and so the complexity factor is 1.1, which is that mass over the conductivity mass's harmonic mean in all three directions, both unrounded, to the power 3/2. Among the calculated states within 0.1 eV of the edge, the next band lies at least 0.05 eV higher at the same wavevector.", "The sums are corrected by the error that their k-mesh leaves in r²SCAN, which changes the mean mass by 3%.", "Holes at 300 K, from the DFT code's levels in HSE06, with spin–orbit coupling. The sums are on a k-mesh of 15,552 points, which is filled where there are carriers. HSE06's levels were found at 32 distinct points, and give a gap of 0.78 eV. The holes lie in two valleys near k = (0, 0.35, 0). At the edge the first two levels, usually one band's two spins, lie 0.03 eV apart. The density-of-states mass allows for that, and the distance to the next band is taken from their mean.", "Over all their valleys, the conductivity mass is 0.26 mₑ along a, 0.43 along b and 0.70 along c, with a harmonic mean of 0.40. The density-of-states mass is 0.50 mₑ, and so the complexity factor is 1.4, which is that mass over the conductivity mass's harmonic mean in all three directions, both unrounded, to the power 3/2. Among the calculated states within 0.1 eV of the edge, the next band lies at least 0.95 eV lower at the same wavevector.", "The remaining notes are on the crystal's structure and ground state.", "The crystal's relaxation began in space group P2_1 with 6 atoms in the primitive cell, and ended within 0.03 Å of the higher symmetry of space group Pmn2_1.", "In r²SCAN, a gap as narrow as this crystal's is often half the real one, or less."], "on_the_method": {"known_error": "We have no test on so narrow a gap, and in our tests on 15 crystals without moments and with gaps over 1 eV, HSE06's electron masses were typically 10% from the measured ones, while holes' are less sure."}}, "run_times": {"this_property": ["HSE06 single point with band energies (6 atoms, 192 k-points, bands at 5 k-points): 45 s on 16 vCPUs (AMD EPYC).", "HSE06 single point (6 atoms, 192 k-points): 37 s on 16 vCPUs (AMD EPYC).", "r²SCAN single point with band energies, 2 runs (6 atoms, 90 k-points): 6 s (bands at 78 k-points) and 7 s (bands at 77 k-points) on 4 vCPUs (AMD EPYC).", "r²SCAN+SOC single point with band energies, 3 runs (6 atoms, 90 k-points): from 12 s (bands at 68 k-points) to 24 s (bands at 77 k-points) on 16 vCPUs, summing to 55 s.", "r²SCAN+SOC single point with band energies, 16 runs (6 atoms, 90 k-points): from 14 s (bands at 3 k-points) to 24 s (bands at 37 k-points) on 4 vCPUs (AMD EPYC), summing to 4.7 min.", "HSE06+SOC single point with band energies, 6 runs (6 atoms, 72 k-points): from 2.6 min (bands at 3 k-points) to 6.9 min (bands at 18 k-points) on 16 vCPUs, summing to 29 min.", "Together these used 8.6 vCPU-hours."]}}